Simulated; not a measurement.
{"formula": "KSb2", "space_group": "C2/m", "property": "relaxed structure and formation energy", "method": {"name": "r²SCAN+rVV10", "program": "dft", "known_error": "On compounds with a large volume per atom in our tests, it missed measured formation enthalpies by 0.06 eV per atom and volumes by 1.7% on average. Its competing phases and elements may have used one too. Put on one zero, their energies agreed within 0.13 meV per atom in nine of ten, but about one magnetic run in fifty ended in another state."}, "notes": ["A learned potential took the relaxation's first steps, and DFT finished it. No distortion of lower symmetry was looked for, except any that an order of spins or orbitals brings, so the crystal may be unstable against one.", "The values with spin–orbit coupling rest on a further run, with no atom moved. All the others leave it out.", "The hull is built from a list of measured and predicted phases of these elements, in the same method. Most of those were relaxed by a learned potential and then loosely by DFT, which in a few left the potential's cell as it was.", "A label such as Sb1 counts that element's sites, in the structure's order.", "The formation energy is relative to bcc K and rhombohedral Sb.", "The relaxed crystal is itself among the listed phases, one from the Materials Project."], "caution": "Some of these results are doubtful; see the notes after them.", "values": {"formation_energy_eV_per_atom": -0.389, "energy_above_hull_meV_per_atom": 0, "cohesive_energy_eV_per_atom": 2.56, "band_gap_eV": 0.48, "gap_is_direct": false, "least_direct_gap_eV": 0.81, "density_g_per_cm3": 4.46, "volume_Å3_per_atom": 35.05, "magnetic_order": "none", "formation_energy_with_spin_orbit_eV_per_atom": -0.39, "band_gap_with_spin_orbit_eV": 0.44, "least_direct_gap_with_spin_orbit_eV": 0.78, "dimensions_of_bonding": 3, "is_polar": false, "nearest_neighbours_Å": {"Sb–Sb": 2.87, "K–Sb": 3.56}, "neighbours": {"K": "8 Sb at 3.56 to 3.87 Å and 5 K (1 at 3.99, 2 at 4.26 and 2 at 4.44 Å) [1 more Sb at 4.51 Å]", "Sb1": "4 Sb (2 at 2.88 and 2 at 3.42 Å, the nearest two 95° apart) and 4 K (1 at 3.56, 2 at 3.63 and 1 at 3.65 Å)", "Sb2": "3 Sb (1 at 2.87 and 2 at 2.88 Å) and 4 K (2 at 3.70 and 2 at 3.87 Å) [1 more K at 4.51 Å]"}, "lowest_mixture_of_other_formulas": [{"formula": "KSb", "space_group": "P2_1/c", "share_of_atoms": 0.667, "formation_energy_eV_per_atom": -0.567, "structure_is_from": "the Materials Project"}, {"formula": "Sb", "share_of_atoms": 0.333}], "energy_above_that_mixture_meV_per_atom": -11}, "structure": {"cell": {"a": 14.058, "b": 4.257, "c": 7.056, "beta": 95}, "sites": [["K", "4i", 0.1325, 0, 0.1277], ["Sb", "4i", 0.1864, 0, 0.6307], ["Sb", "4i", 0.4471, 0, 0.3163]], "relaxed_in": "r²SCAN+rVV10", "before_relaxation": {"source": "a calculated one from the Materials Project", "space_group": "C2/m", "cell": {"a": 14.261, "b": 4.28, "c": 7.117, "beta": 95.13}, "sites": [["K", "4i", 0.1317, 0, 0.1279], ["Sb", "4i", 0.1862, 0, 0.6289], ["Sb", "4i", 0.4457, 0, 0.3186]]}}, "notes_on_the_results": {"notes": ["With a gap as narrow as this crystal's, r²SCAN+rVV10 can put the wrong valley lowest, as it does in Ge.", "Only estimates put some other structures of this formula higher, so one may still be lower. They rest partly on a stored DFT result in the DFT code's r²SCAN, shifted by a fit to the scale of the DFT code's r²SCAN+rVV10, and partly on a structure that a learned potential relaxed, and DFT didn't. Of those with another symmetry than this one, the nearest is in space group Fd-3m, and is estimated to lie about 40 meV per atom higher.", "No moments survive from a start with parallel spins.", "The band gap is indirect, from a point near k = (0.44, 0.11, 0.4) to the zone-boundary point k = (1, 0, 0). The least direct gap lies at a point near k = (0, 0, 0.3). Here k is in the reciprocal axes of the conventional cell.", "In r²SCAN+rVV10, a gap as narrow as this crystal's is often half the real one, or less."]}, "run_times": {"relaxation_and_ground_state": ["r²SCAN+rVV10 single point, 2 runs (6 atoms): 7 s (60 k-points) and 11 s (48 k-points, spin-polarised) on 4 vCPUs (AMD EPYC).", "r²SCAN+rVV10 relaxation, 2 runs (6 atoms): 11 s (200 k-points, 6 steps) and 14 s (80 k-points, 9 steps) on 16 vCPUs (AMD EPYC).", "r²SCAN+rVV10 single point with band energies (6 atoms, 120 k-points, bands at 169 k-points): 8 s on 16 vCPUs (AMD EPYC).", "r²SCAN+rVV10 single point with band energies (6 atoms, 120 k-points, bands at 55 k-points): 14 s on 4 vCPUs (AMD EPYC).", "r²SCAN+rVV10+SOC single point with band energies (6 atoms, 60 k-points, bands at 13 k-points): 9 s on 16 vCPUs (AMD EPYC).", "Together these used 13 vCPU-minutes."]}}